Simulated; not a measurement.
{"formula": "ZnIn2SeS3", "space_group": "P1", "property": "lattice thermal conductivity", "of": {"temperature_K": 300}, "method": {"name": "the phonons' Boltzmann equation with three-phonon, four-phonon and isotope scattering, and wave-like tunnelling between branches, on forces from r²SCAN+rVV10", "program": "The DFT code, phono3py 4.13 and FourPhonon 1.3, with our own scripts for the force constants", "known_error": "In our test of r²SCAN near 300 K on 44 crystals that are bonded in three dimensions, it lay typically 13% above single crystals' measured values and 50% above polycrystals', and one in ten was off by a factor of 2."}, "notes": ["Se and S are ordered here on sites with like surroundings, over which a real sample may mix them at random. The conductivity is the ordered model's. Scattering by disorder is left out, so the disordered alloy's may be several times lower, above all where it mixes unlike masses.", "The conductivity is a mean over directions, for the perfect lattice as it is at 0 K, whether or not that survives to this temperature.", "The force constants were fitted to the forces in 296 randomly displaced supercells, with Born charges found by perturbation theory with r²SCAN.", "The strongest bonds set the cubic forces' share, which says little of a loosely held atom.", "The carriers' medians are weighted by the heat that each mode carries, and that of the free path needn't be the product of the other two. These medians follow whichever modes still carry the heat, so more scattering can raise them.", "Branches are counted from the lowest at each wavevector.", "The phonons' mesh has 1,521 wavevectors, and a listed mode's share of the heat is that of all its equivalent wavevectors together. The modes nearest Γ also stand for the longer waves that the mesh misses, so their shares, and those of the lowest frequencies, depend on the mesh.", "Tunnelling between branches is in the conductivity, and is left out of the shares of the heat and of the medians.", "The grains' walls are taken to scatter every phonon. The values by axis within one grain include tunnelling.", "An element's sites are numbered in the order in which the structure lists them.", "Wavevectors q are in the reciprocal axes of the conventional cell.", "The remaining notes are on the crystal's structure and ground state.", "The gap in r²SCAN+rVV10 is typically 20 to 30% too narrow, by our tests."], "structure": {"cell": {"a": 5.517, "b": 5.527, "c": 6.79, "alpha": 113.39, "beta": 113.33, "gamma": 90.5}, "sites": [["Zn", "1a", 0, 0, 0], ["In", "1a", 0.5049, 0.492, 0.9967], ["In", "1a", 0.7464, 0.2371, 0.4915], ["Se", "1a", 0.1351, 0.6498, 0.7246], ["S", "1a", 0.3532, 0.3751, 0.2514], ["S", "1a", 0.6205, 0.0905, 0.744], ["S", "1a", 0.9047, 0.8644, 0.2512]], "relaxed_in": "r²SCAN+rVV10", "starting_structure": "a calculated one from the Open Quantum Materials Database"}, "values": {"conductivity_W_per_m_K": 6.4, "conductivity_by_axis_W_per_m_K": {"a": 6.0, "b": 6.0, "c": 7.1}, "principal_conductivities_W_per_m_K": [5.7, 6.2, 7.3], "isotopically_pure_conductivity_W_per_m_K": 6.5, "conductivity_in_100_nm_grains_W_per_m_K": 3.2, "conductivity_by_axis_within_one_100_nm_grain_W_per_m_K": {"a": 3.1, "b": 3.0, "c": 3.5}, "frequency_below_which_heat_is_carried_in_100_nm_grains_cm-1": {"50%": 45, "90%": 83}, "percent_of_heat_by_the_lowest_three_branches_in_100_nm_grains": 81, "lattice_thermal_diffusivity_mm2_per_s": 4.1, "isochoric_heat_capacity_MJ_per_m3_K": 1.56, "heat_carriers": {"median_free_path_nm": 100, "median_speed_km_per_s": 2.1, "median_lifetime_ps": 43, "percent_of_heat_capacity_that_carries_half_the_heat": 0.97}, "frequency_below_which_heat_is_carried_cm-1": {"50%": 37, "90%": 67}, "percent_of_heat_by_frequency_cm-1": {"0 to 10": 4, "10 to 20": 17, "20 to 30": 17, "30 to 40": 21, "40 to 50": 17, "50 to 60": 11, "60 to 70": 5, "70 to 80": 3, "80 to 90": 3, "over 90": 3}, "percent_of_heat_by_branch": {"1": 31, "2": 30, "3": 28, "4": 3, "5": 3, "6": 2, "7 to 21": 3}, "modes_that_carry_the_most_heat": [{"branch": 3, "at": "q = (0, 1/13, 0)", "equivalent_wavevectors": 2, "frequency_cm-1": 19, "speed_km_per_s": 3.7, "lifetime_ps": 180, "percent_of_heat": 2.1}, {"branch": 3, "at": "q = (1/13, 0, 0)", "equivalent_wavevectors": 2, "frequency_cm-1": 19, "speed_km_per_s": 3.6, "lifetime_ps": 190, "percent_of_heat": 2.1}, {"branch": 1, "at": "q = (1/13, 0, 0)", "equivalent_wavevectors": 2, "frequency_cm-1": 9, "speed_km_per_s": 2.5, "lifetime_ps": 290, "percent_of_heat": 1.5}, {"branch": 3, "at": "q = (0, 1/13, −1/9)", "equivalent_wavevectors": 2, "frequency_cm-1": 26, "speed_km_per_s": 4.0, "lifetime_ps": 90, "percent_of_heat": 1.4}, {"branch": 1, "at": "q = (0, 1/13, 0)", "equivalent_wavevectors": 2, "frequency_cm-1": 10, "speed_km_per_s": 2.5, "lifetime_ps": 260, "percent_of_heat": 1.3}, {"branch": 3, "at": "q = (1/13, 0, −1/9)", "equivalent_wavevectors": 2, "frequency_cm-1": 26, "speed_km_per_s": 4.0, "lifetime_ps": 80, "percent_of_heat": 1.2}, {"branch": 3, "at": "q = (0, 0, 1/9)", "equivalent_wavevectors": 2, "frequency_cm-1": 24, "speed_km_per_s": 3.6, "lifetime_ps": 96, "percent_of_heat": 1.1}, {"branch": 3, "at": "q = (1/13, −1/13, 0)", "equivalent_wavevectors": 2, "frequency_cm-1": 25, "speed_km_per_s": 3.7, "lifetime_ps": 95, "percent_of_heat": 1.0}], "heat_capacity_weighted_anharmonic_linewidth_percent_of_frequency": 1.3, "cubic_forces_at_classical_thermal_displacements_percent_of_harmonic": 19, "four_phonon_percent_of_heat_carrying_phonons_scattering": 9, "tunnelling_percent_of_conductivity": 1}, "ground_state": {"method": "r²SCAN+rVV10", "program": "dft", "energy_above_hull_meV_per_atom": 25, "magnetic_order": "none"}, "notes_on_the_results": {"notes": ["The direction of the lowest principal value lies 44° from b.", "The conductivity would be 10% higher without four-phonon scattering, and unchanged in the relaxation-time approximation.", "Our own correction for the longest sound waves, which phono3py's mesh samples poorly, gives 11% of the conductivity.", "By the fitted force constants, the lowest optical mode at Γ is 76 cm⁻¹, with 56% of its kinetic energy on In (30% on In1 and 26% on In2), 19% on Se, 13% on Zn and 12% on S; and the lowest mode of the waves that double the cell, at q = (1/2, 1/2, 0), is 36 cm⁻¹, with 58% of its kinetic energy on In (37% on In2 and 21% on In1), 20% on Se and 12% on S. Under 40 cm⁻¹ the fit can be off by tens of cm⁻¹, and can hide a weak instability. A mode can be low because its atoms are heavy, so these shares needn't show which atom is held most loosely.", "A separate calculation of its harmonic spectrum, by frozen waves, found no imaginary mode at its own wavevectors."]}, "run_times": {"this_property": ["Drawing of randomly displaced supercells: 2 s on 4 vCPUs (AMD EPYC).", "r²SCAN+rVV10 single point, 246 runs: from 5 s (21 atoms, 18 k-points) to 19 s (35 atoms, 24 k-points) on 16 vCPUs (AMD EPYC), summing to 38 min.", "r²SCAN+rVV10 single point, 54 runs: from 12 s (21 atoms, 9 k-points) to 22 s (28 atoms, 9 k-points) on 4 vCPUs (AMD EPYC), summing to 15 min.", "r²SCAN DFPT permittivity and Born charges with their ground state (7 atoms, 100 k-points, 294-point k-mesh for the density and further k-points of its own for the field's response): 67 s on 16 vCPUs (AMD EPYC).", "phono3py and FourPhonon, phonon Boltzmann transport with three-phonon scattering and randomly sampled four-phonon processes, after a fit of force constants to given forces (7 atoms, 1,521 three-phonon q-points): 9.8 min on 16 vCPUs (AMD EPYC).", "Together these used 14 vCPU-hours."]}}